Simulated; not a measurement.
{"formula": "CsSnBr3", "space_group": "Pm-3m", "property": "Seebeck coefficient against doping and temperature", "of": {"carriers": "holes"}, "method": {"name": "Boltzmann equation at a constant relaxation time, on HSE06's bands with spin–orbit coupling, as our own script fitted them to its levels and r²SCAN's", "program": "The DFT code and BoltzTraP2 26.3.1", "known_error": "In our tests on five undoped semimetals at 300 K, it had the wrong sign in two, and missed the measured coefficients by 8 to 79 μV/K, while it gave another, Fe₂VAl, a false gap of about 1 eV. In later tests with the DFT code on ScAs and WSi₂, whose bands overlap by over 1 eV, it had the right signs, and missed their small coefficients by up to 7 μV/K. In our tests on 16 doped crystals with gaps under 1 eV in r²SCAN, it missed 66 measured coefficients by 20 μV/K in the median, and nine in ten by under 70."}, "notes": ["BoltzTraP2 interpolated the bands from 58 k-points that symmetry leaves distinct, and misses further points near the edges by about 1 meV.", "Each mass is that of one parabolic band with as many holes and the same conductivity or Seebeck coefficient. Those are of the holes alone, and count the undoped crystal's own among them.", "While one sign of carrier conducts, the coefficient depends on how the relaxation time changes with energy, and not on its length. The second set of values has scattering in proportion to the density of states, which in doped crystals missed measurements by more, nearly always falling short, and sometimes had the wrong sign.", "Doping only moves the Fermi level in the static crystal's bands, which is crude at 10²¹ per cm³. Phonon drag and polarons are left out, and whether the crystal can be so doped or so heated isn't calculated.", "The remaining notes are on the crystal's structure and ground state.", "A real form can lie above another if it is made at high pressure or temperature. DFT can also misrank two forms, as r²SCAN puts rutile above anatase, and hcp Co above bcc.", "The ground state's two gaps alone don't show whether spin–orbit coupling has inverted the bands.", "With spin–orbit coupling a gap in r²SCAN+rVV10 is usually too narrow, unless the bands are inverted, so it needn't be nearer the real one than the gap without."], "caution": "Some of these results are doubtful; see the notes after them.", "structure": {"cell": {"a": 5.773}, "sites": [["Cs", "1a", 0, 0, 0], ["Sn", "1b", 0.5, 0.5, 0.5], ["Br", "3c", 0, 0.5, 0.5]], "relaxed_in": "r²SCAN+rVV10", "starting_structure": "a calculated one from the Materials Project"}, "values": {"net_doping_per_cm3": [1e+18, 1e+19, 1e+20, 1e+21], "seebeck_coefficient_microvolt_per_K": {"300 K": [134, 46, null, null], "600 K": [221, 90, null, null], "900 K": [226, 132, null, null]}, "seebeck_coefficient_with_scattering_by_density_of_states_microvolt_per_K": {"300 K": [80, 10, null, null], "600 K": [151, 27, null, null], "900 K": [181, 52, null, null]}, "conductivity_over_relaxation_time_1e18_per_ohm_m_s": {"300 K": [0.44, 2.9, null, null], "600 K": [0.38, 2.8, null, null], "900 K": [0.41, 2.6, null, null]}, "undoped_seebeck_coefficient_microvolt_per_K": {"300 K": 216, "600 K": 161, "900 K": 124}, "undoped_seebeck_coefficient_with_scattering_by_density_of_states_microvolt_per_K": {"300 K": 408, "600 K": 272, "900 K": 208}, "undoped_conductivity_over_relaxation_time_1e18_per_ohm_m_s": {"300 K": 0.00055, "600 K": 0.039, "900 K": 0.22}, "undoped_carriers_of_each_sign_per_cm3": {"300 K": 720000000000000.0, "600 K": 7e+16, "900 K": 5e+17}, "fermi_level_below_the_valence_band_top_eV": {"300 K": [0.05, 0.23, null, null], "600 K": [0.01, 0.22, null, null], "900 K": [-0.04, 0.19, null, null]}, "conductivity_mass_in_electron_masses": {"300 K": [0.063, 0.096, null, null], "600 K": [0.074, 0.1, null, null], "900 K": [0.087, 0.11, null, null]}, "seebeck_mass_in_electron_masses": {"300 K": [0.052, 0.071, null, null], "600 K": [0.059, 0.074, null, null], "900 K": [0.066, 0.079, null, null]}, "highest_power_factor_over_relaxation_time_1e10_W_per_m_K2_s": {"300 K": 0.8, "600 K": 2.3, "900 K": 4.7}, "doping_at_that_power_factor_per_cm3": {"300 K": 1e+18, "600 K": 5e+18, "900 K": 6e+19}, "seebeck_coefficient_at_that_power_factor_microvolt_per_K": {"300 K": 132, "600 K": 123, "900 K": 70}, "with_a_coefficient_of_at_least_100_microvolt_per_K": {"highest_power_factor_over_relaxation_time_1e10_W_per_m_K2_s": {"900 K": 4.6}, "doping_at_that_power_factor_per_cm3": {"900 K": 2e+19}, "seebeck_coefficient_at_that_power_factor_microvolt_per_K": {"900 K": 101}}, "gap_of_these_bands_eV": 0.34}, "ground_state": {"method": "r²SCAN+rVV10", "program": "dft", "energy_above_hull_meV_per_atom": 6, "magnetic_order": "none"}, "notes_on_the_results": {"notes": ["The bands are r²SCAN's, corrected by a fit to HSE06's own levels at 34 k-points. Near the edges the fit misses a point that is left out of it by about 7 meV, on average.", "The bands have a gap of 0.34 eV, against a gap of 0.12 eV in r²SCAN with spin–orbit coupling.", "Within 0.3 eV of their top, the valence bands have maxima at R (one valley). Valleys with a barrier of under 15 meV between them count as one.", "The undoped crystal's own electrons and holes change the coefficient by 10 μV/K or more up to 10¹⁸ per cm³ at 900 K, and the second set's often at heavier doping and lower temperature too. Those values hang on the gap, and on giving electrons and holes the same relaxation time.", "The undoped values hang on the gap, and the coefficient above all on the assumption that electrons and holes have the same relaxation time. At 300 and 600 K they hold only for a perfect crystal, since a real one's defects can outnumber so few carriers.", "A null Seebeck coefficient at one doping is where the Fermi level would lie over 0.5 eV beyond the gap, which wasn't calculated.", "The highest power factor is sought among the dopings of 10¹⁷ to 10²¹ per cm³ that give the coefficient the carriers' own sign, and leave the Fermi level within 0.5 eV of the gap. At 900 K it is still rising at one of those limits. At 900 K its coefficient is under 100 μV/K in size, so the carriers' own conduction of heat would leave a poor thermoelectric.", "The remaining notes are on the crystal's structure and ground state.", "Another structure of this formula, one from the Materials Project in space group Pnma, lies 6 meV per atom below the crystal.", "In r²SCAN+rVV10, a gap as narrow as this crystal's is often half the real one, or less."]}, "run_times": {"this_property": ["r²SCAN single point, 2 runs (5 atoms): 4 s (256 k-points) and 6 s (54 k-points) on 4 vCPUs (Intel Xeon).", "r²SCAN single point with band energies, 2 runs (5 atoms, 128 k-points): 5 s (bands at 48 k-points) and 11 s (bands at 2 k-points) on 4 vCPUs (Intel Xeon).", "r²SCAN+SOC single point with band energies, 6 runs (5 atoms, 5×5×5 k-mesh): from 9 s (bands at 6 k-points) to 20 s (bands at 19 k-points) on 4 vCPUs (Intel Xeon), summing to 87 s.", "r²SCAN+SOC single point with band energies (5 atoms, 5×5×5 k-mesh, bands at 40 k-points): 8 s on 16 vCPUs (AMD EPYC).", "Gaussian-process model of a hybrid's correction to the bands, 3 runs: 1 s each on 4 vCPUs (AMD EPYC), summing to 3 s.", "HSE06+SOC single point with band energies, 2 runs (5 atoms, 54 k-points, light settings): 36 s (bands at 3 k-points) and 39 s (bands at 23 k-points) on 16 vCPUs (AMD EPYC).", "BoltzTraP2, band interpolation and Boltzmann transport (5 atoms, 4 bands, 58 irreducible k-points): 5 s on 4 vCPUs (AMD EPYC).", "BoltzTraP2, band interpolation and search for valleys (5 atoms, 4 bands, 58 irreducible k-points): 4 s on 4 vCPUs (AMD EPYC).", "Together these used 30 vCPU-minutes."]}}